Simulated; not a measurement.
{"formula": "Li3Ni2OsO6", "space_group": "C2/m", "property": "Bader charges", "method": {"name": "r²SCAN+U (U = 2.4 eV on Ni), with Bader's analysis of the density", "program": "our DFT code", "known_error": "In our tests on over 100 crystals, our DFT code's and VASP's mean charges of an element differed by 0.01 e in the median, and by about 0.3 e at most, in perchlorates, where our DFT code's match a calculation with all the electrons."}, "notes": ["A Bader charge is not an oxidation state: in a salt it's usually smaller, and in an alloy it also counts how the atoms share the space.", "Our own script averages the atoms' charges, and gives any maximum of the density on a bond between two like atoms of a non-metal or metalloid to those atoms.", "The values leave out spin–orbit coupling.", "The remaining notes are on the crystal's structure and ground state.", "With spin–orbit coupling a gap in r²SCAN+U is usually too narrow, so it needn't be nearer the real one than the gap without.", "The magnetic orders were compared without spin–orbit coupling, which is strong on Os, and can change which is lowest.", "r²SCAN+U can choose the wrong magnetic order, or give one to a crystal that really has none."], "caution": "The crystal's structure or ground state is in some doubt; see the notes after the results.", "values": {"mean_charges_e": {"Li": 0.91, "Ni": 1.29, "Os": 2.28, "O": -1.26}, "mean_basin_volumes_Å3": {"Li": 3.0, "Ni": 8.5, "Os": 10.5, "O": 12.2}}, "structure": {"cell": {"a": 5.156, "b": 8.912, "c": 5.083, "beta": 109.95}, "sites": [["Li", "2a", 0, 0, 0], ["Li", "4g", 0, 0.3294, 0], ["Ni", "4h", 0, 0.1666, 0.5], ["Os", "2d", 0, 0.5, 0.5], ["O", "4i", 0.2587, 0, 0.7288], ["O", "8j", 0.2369, 0.3409, 0.733]], "relaxed_in": "r²SCAN+U (U = 2.4 eV on Ni)", "starting_structure": "a calculated one from the Alexandria database"}, "ground_state": {"method": "r²SCAN+U", "program": "our DFT code", "energy_above_hull_meV_per_atom": 1, "magnetic_order": "antiferromagnetic"}, "notes_on_the_results": {"notes": ["The remaining notes are on the crystal's structure and ground state.", "The crystal has moments on Os, which has no U, and in our tests on such compounds the gap in r²SCAN+U was typically a third of HSE06's."]}, "run_times": {"this_property": ["Our DFT code, r²SCAN+U single point with Bader charges (24 atoms, 225 k-points, spin-polarised): 27 s on 16 vCPUs (AMD EPYC)."]}}